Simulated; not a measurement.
{"formula": "Cs3RbMn2Cl9", "space_group": "P-3m1", "property": "plasma frequency and Fermi velocity", "method": {"name": "r²SCAN+U+rVV10 (U = 1.7 eV on Mn)", "program": "The DFT code and BoltzTraP2 26.3.1", "known_error": "In our tests on 28 metals, its plasma frequencies missed the measured ones by 13% in the median and were mostly too high, most of all in the magnets Fe and FeSn, at 1.7 and 2.6 times the measured."}, "notes": ["BoltzTraP2 interpolated the bands from 182 irreducible k-points. The sums over the Fermi surface are at 300 K, without spin–orbit coupling. The plasma frequency is Drude's, unscreened. All electrons are taken to have one mean free path λ, which isn't calculated. Correlations that make electrons heavier are left out.", "These figures depend on the U, and this method can leave a real Mott insulator metallic.", "These are the figures of the magnetic order that is given, and can change much with that order.", "The remaining notes are on the crystal's structure and ground state.", "r²SCAN+U+rVV10 can choose the wrong magnetic order, or give one to a crystal that really has none."], "caution": "The crystal's structure or ground state is in some doubt; see the notes after the results.", "structure": {"cell": {"a": 7.279, "c": 9.845}, "sites": [["Cs", "1a", 0, 0, 0], ["Cs", "2d", "1/3", "2/3", 0.3026], ["Rb", "1b", 0, 0, 0.5], ["Mn", "2d", "1/3", "2/3", 0.8503], ["Cl", "3e", 0.5, 0, 0], ["Cl", "6i", 0.1759, 0.8241, 0.715]], "relaxed_in": "r²SCAN+U+rVV10 (U = 1.7 eV on Mn)", "starting_structure": "a calculated one from the Alexandria database"}, "values": {"plasma_frequency_eV": 0.64, "rms_fermi_velocity_1e5_m_per_s": 1.6, "resistivity_times_mean_free_path_1e-16_ohm_m2": 215, "lowest_plasma_frequency_eV": 0.32, "highest_plasma_frequency_eV": 0.75, "resistivity_times_mean_free_path_along_best_axis_1e-16_ohm_m2": 166, "resistivity_times_mean_free_path_along_worst_axis_1e-16_ohm_m2": 527, "spin_polarisation_of_current_percent": 100}, "ground_state": {"method": "r²SCAN+U+rVV10", "program": "dft", "energy_above_hull_meV_per_atom": 34, "magnetic_order": "ferromagnetic", "kind_of_order_is_decided_in_this_method": false}, "notes_on_the_results": {"notes": ["The plasma frequency is 0.75 eV in the ab plane and 0.32 along c, with a root mean square of 0.64.", "The resistivity times λ is 166 × 10⁻¹⁶ Ω m² in the ab plane and 527 along c, with a harmonic mean of 215.", "The mean plasma frequency is 0.64 eV for the majority spin and 0.00 eV for the minority spin, which add in squares. In these sums the two spins have 0.18 and 0.00 states per eV and atom. With one relaxation time, the current's spin polarisation is 100%, in favour of the majority spin.", "The remaining notes are on the crystal's structure and ground state.", "The magnetic order is undecided, since the lowest states are too close to rank with confidence.", "The ground state's Fermi level lies about 0.2 eV below a gap of about 3.3 eV, with 1 hole between them for every 15 atoms.", "The crystal comes out as a metal with its U, which suits insulators: a U favours moments, and an order of charges or orbitals that would open a gap can be missed."]}, "run_times": {"this_property": ["r²SCAN+U+rVV10 single point with band energies, 5 runs (15 atoms, 288 k-points, spin-polarised): from 12 s (bands at 31 k-points) to 40 s (bands at 320 k-points) on 16 vCPUs (AMD EPYC), summing to 2.3 min.", "BoltzTraP2, band interpolation and Boltzmann transport, 3 runs (15 atoms): from 3 s (3 bands, 31 irreducible k-points) to 3 s (2 bands, 182 irreducible k-points) on 4 vCPUs (AMD EPYC), summing to 9 s.", "Together these used 38 vCPU-minutes."]}}